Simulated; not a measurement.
{"formula": "SrZr0.375Sn0.625O3", "space_group": "I4/mcm", "property": "random alloy", "of": {"alloy": "SrZr1-xSnxO3", "x": 0.625}, "method": {"name": "r²SCAN on a special quasirandom cell of 120 atoms, at 0 K and without the entropy of mixing; the gap is HSE06's without spin–orbit coupling, self-consistent on one k-point, plus what a dense mesh adds in the end members, and with degenerate band edges averaged", "program": "The DFT code, and icet 4.0 for the arrangement", "known_error": "We have no test on such alloys, and in our tests on seven alloys with a gap and no moments, whose interaction parameters were between 0 and 0.25 eV, those lay 0.03 eV from measured or fitted values on average, usually above."}, "notes": ["The distances are means over each shared site's 6 nearest atoms in the structure that is given, and leave out any bond that the cell has formed since."], "caution": "Some of these results are doubtful; see the notes after them.", "structure": {"cell": {"a": 5.755, "c": 8.163}, "sites": [["Sr", "4b", 0, 0.5, 0.25], [{"Zr": 0.375, "Sn": 0.625}, "4c", 0, 0, 0], ["O", "4a", 0, 0, 0.25], ["O", "8h", 0.2122, 0.7122, 0]], "relaxed_in": "r²SCAN", "starting_structure": "one between the relaxed SrZrO3 and SrSnO3, both begun in the structure of SrZrO3, which is a calculated one from the Materials Project"}, "values": {"band_gap_eV": null, "end_members_gaps_in_this_structure_eV": {"SrZrO3": 5.22, "SrSnO3": 3.49}, "mixing_energy_meV_per_atom": -12.3, "interaction_parameter_eV_per_shared_site": -0.261, "formation_energy_eV_per_atom": -2.902, "density_g_per_cm3": 6.0, "volume_Å3_per_atom": 13.52, "volume_above_vegards_law_percent": 0.2, "mean_lengths_of_the_given_structures_bonds_Å": {"Zr–O": 2.09, "Sn–O": 2.06}}, "ground_state": {"method": "r²SCAN", "program": "dft", "energy_above_hull_meV_per_atom": 7}, "notes_on_the_results": {"notes": ["The cell didn't keep the structure that is given, since the atoms of one kind of site moved 0.33 Å together, so its values are those of a distorted form.", "Its gap in HSE06 has no value. Taken as they stand, this cell's levels give 4.62 eV, but that is 0.5 eV above the line between the end members' gaps, which may come from a distortion that they weren't free to make, or from so small a cell's lack of the clusters that would narrow it.", "By a learned potential, SrZrO3 would distort in this structure and gain 6 meV per atom. Its energy and volume leave that out, while the alloy's cell was free to distort, so the mixing energy may be too low, and the departure from Vegard's law may be the distortion's.", "By a learned potential, SrSnO3 would distort in this structure and gain 4 meV per atom. Its energy and volume leave that out, while the alloy's cell was free to distort, so the mixing energy may be too low, and the departure from Vegard's law may be the distortion's.", "Among measured and predicted phases the hull is of Sr2ZrSnO6 (P2_1/c) and SrSnO3 (Pnma), and lies 19 meV per atom below the end members in this structure, from which the mixing energy is taken.", "The structure is the supercell's average, in SrZrO3's symmetry, and the atoms lie up to 0.38 Å from its sites. A learned potential took the relaxation's first steps, and DFT finished it.", "The formation energy is relative to fcc Sr (ferromagnetic in r²SCAN, unlike the real metal; the moments lower that metal by about 8 meV per Sr atom), grey Sn, ω-Zr (lower in r²SCAN than its usual form) and O₂ molecules."]}, "run_times": {"this_property": ["r²SCAN single point, 2 runs (10 atoms): 7 s (75 k-points, spin-polarised) and 7 s (7×7×7 k-mesh) on 4 vCPUs (AMD EPYC).", "r²SCAN relaxation (10 atoms, 75 k-points, 5 steps): 8 s on 4 vCPUs (AMD EPYC).", "r²SCAN single point with band energies, 3 runs (10 atoms, 75 k-points): from 4 s (bands at 6 k-points) to 9 s (bands at 60 k-points) on 4 vCPUs (AMD EPYC), summing to 20 s.", "The learned potential PET-MAD, first guess at the structure, which DFT may not use (10 atoms): 16 s on 4 vCPUs (AMD EPYC).", "r²SCAN single point, 4 runs (10 atoms): from 6 s to 10 s (both of those: 96 k-points) on 4 vCPUs (Intel Xeon), summing to 31 s.", "r²SCAN relaxation (10 atoms, 75 k-points, 5 steps): 7 s on 4 vCPUs (Intel Xeon).", "r²SCAN relaxation (120 atoms, 2×2×2 k-mesh, 5 steps): 1.8 min on 16 vCPUs (Intel Xeon).", "r²SCAN single point with band energies, 4 runs (10 atoms): from 6 s (75 k-points, bands at 24 k-points) to 8 s (75 k-points, bands at 64 k-points) on 4 vCPUs (Intel Xeon), summing to 26 s.", "r²SCAN single point with band energies (120 atoms, 1 k-point, bands at 11 k-points): 2.7 min on 16 vCPUs (Intel Xeon).", "The learned potential PET-MAD, relaxations of the shaken end members, with the choice of their supercell (120 atoms): 5.2 min on 4 vCPUs (AMD EPYC).", "HSE06 single point with band energies, 4 runs (10 atoms, bands at 4 k-points): from 12 s (75 k-points) to 20 s (12 k-points) on 16 vCPUs (Intel Xeon), summing to 63 s.", "icet and the learned potential PET-MAD, search for a special quasirandom structure, and its relaxation to start DFT from (120 atoms): 2.5 min on 4 vCPUs (AMD EPYC).", "r²SCAN+SOC single point with band energies, 2 runs (10 atoms, 12 k-points, bands at 4 k-points): 12 to 13 s each on 4 vCPUs (Intel Xeon).", "HSE06 single point with unfolded bands (120 atoms, 1 k-point, bands at 4 k-points): 73 min on 16 vCPUs (Intel Xeon).", "Together these used 22 vCPU-hours.", "Its runs, timed or not, include those on its pure end members."]}}